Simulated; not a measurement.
{"formula": "Pb2Ti3O8", "space_group": "C2/m", "property": "a calculation that gave no result", "of": {"calculation": "a search for hops corrected by DFT", "settings": {"ion": "Pb", "by": "vacancy", "directions": 3}}, "method": {"name": "a search for hops corrected by DFT, for the crystal as relaxed in r²SCAN+rVV10", "program": "UPET 0.3.1, and the DFT code"}, "notes": ["The remaining notes are on the crystal's structure and ground state.", "The gap in r²SCAN+rVV10 is typically 20 to 30% too narrow, by our tests."], "structure": {"cell": {"a": 12.214, "b": 5.999, "c": 5.133, "beta": 109.71}, "sites": [["Pb", "4i", 0.2933, 0, 0.8368], ["Ti", "2a", 0, 0, 0], ["Ti", "4h", 0, 0.2591, 0.5], ["O", "4i", 0.0874, 0, 0.3974], ["O", "4i", 0.4022, 0, 0.5365], ["O", "8j", 0.0905, 0.2273, 0.8908]], "relaxed_in": "r²SCAN+rVV10", "starting_structure": "a calculated one, made by putting other elements into a structure from the Materials Project or the Crystallography Open Database and relaxing it with the learned potential PET-OMat"}, "ground_state": {"method": "r²SCAN+rVV10", "program": "dft", "energy_above_hull_meV_per_atom": 39, "magnetic_order": "none"}, "notes_on_the_results": {"notes": ["No barrier is given for Pb by vacancies in all three directions, since DFT didn't settle the saddle in 10 steps from the learned potential's structure. The search ran in the learned potential PET-MAD, in a supercell of 78 atoms that repeats every 10.3 Å, with the crystal's lattice held. The vacancy is made by removing Pb²⁺, against a uniform background charge. Energies are counted from the vacancy's lowest form, and the potential's values, in the same supercell, are in brackets. Those values and all of the potential's other figures below come from structures that the potential relaxed and DFT didn't. The hops calculated in r²SCAN+rVV10 are one of 3.76 Å, with its saddle at 1.28 eV (1.18); one of 4.75 Å in the ac plane, at 3.32 eV (1.15). DFT's steps broke off before they had settled the saddle at 3.32 eV, so that energy is only the last step's, and is no result. The potential's own energies, on structures that it relaxed and DFT didn't, give 1.18 eV in this supercell. Taken as they stand, DFT's give a path in all three directions at 3.32 eV. That figure comes from a run that broke down, so it is no result. The path also needs 1 other kind of hop, with a lower saddle, which only the potential calculated. In the supercell the potential has 0.94 eV for the saddle that limits its own easiest path, and on the same structures, with no atom moved, a second potential, PET-OMat, has 0.84 eV."]}, "run_times": {"this_calculation": ["The learned potential PET-MAD, relaxations and nudged elastic bands for a vacancy's hops, then single points of the smaller cell in PET-OMat (77 atoms, at least 3 paths, minima and saddles relaxed again with 311 atoms): 11 min on 16 vCPUs (AMD EPYC).", "The learned potential PET-MAD, finite-difference Hessian to precondition DFT's steps, 3 runs (77 atoms): 59 to 64 s each on 4 vCPUs (Intel Xeon), summing to 3.1 min.", "r²SCAN+rVV10 single point, 15 runs (77 atoms, 1 k-point, charged cell): 16 to 35 s each on 4 vCPUs (AMD EPYC), summing to 6.1 min.", "Together these used 3.5 vCPU-hours."]}}